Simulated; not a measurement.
{"material": "amorphous Si₄₄H₃₅C₂₁ at 1.864 g/cm³", "nominal_atomic_percent": {"C": 21.0, "H": 35.0, "Si": 44.0}, "how_its_cells_were_made": "Learned potentials (NEPs) cooled 6 melts of about 132 atoms (starting temperature 2900 to 3400 K) at 6.3 to 29 K/ps, at the stated density. Of several coolings of each, the amorphous one of lowest energy was annealed by the learned potential PET-MAD. The amorphous ones were 2 from NEP89 and 4 from the NEP fitted to PBEsol. VASP, in r²SCAN+rVV10 without spin, then relaxed each glass's atoms at 0 K. Springs hindered gas molecules from forming while it was hot. The density is an input. So fast a quench leaves far more dangling bonds than a real film has, and the composition may really crystallise or unmix.", "caution": "Some of these results are doubtful; see the notes after them.", "cells": 6, "density": {"method": "It's an input.", "g_per_cm3": 1.86}, "pressure": {"method": "The static pressure at that density, in r²SCAN+rVV10 by our DFT code.", "known_error": "It was within 1.5 GPa of VASP's in 19 films. It depends on the quench, and isn't a prediction of a deposited film's stress.", "gpa": -0.9}, "thermal_conductivity": {"method": "Calculated by the harmonic theory of Allen and Feldman, in r²SCAN+rVV10 without spin, by our plane-wave PAW DFT code. That relaxed each cell's atoms again at its volume, to 0.003 eV/Å, and found its force constants by perturbation theory, at 500 eV and the k-point (¼, ¼, ¼). They were interpolated to 4×4×4 wavevectors, with the long-ranged forces of the Born charges. Those forces are left out in cells 1, 3 and 4, where the filled and empty levels at that k-point, which may be a defect's, lie within 0.5 eV, and the levels there are smeared by 0.05 eV. A mode's diffusivity sums its couplings to the others by the heat flux, and we gave that sum's delta function a Gaussian's standard deviation of 1.2 to 1.5 meV, which is four spacings of the lower half of the modes. The modes have Bose–Einstein statistics, and the structure is frozen at every temperature. Anharmonicity, the long free paths of sound waves, any electrons' heat and a film's interfaces are left out.", "known_error": "It failed its check, and can read far too low. For 17 films of silicon nitride, silicon and carbon at room temperature, it gave a median 0.7 of the measured value, and 0.4 to 1.0 for eight in ten. It told them apart no better than one constant does. Hydrogenated silicon came out at a third of the measured value, and a bulk diamond-like carbon at under a tenth. Three carbon films read 0.8 to 1.5 at room temperature, and 0.4 to 0.9 at 100 K.", "numerical_tests": "In tests on ten networks' cells, more k-points moved the value at 300 K by 1% or less, and the Born charges' forces by up to 3%. Twice the atoms raised silicon's by 11%. VASP's force constants, with our own sum, agreed within about 1% in one cell.", "cautions": ["Some of these results are doubtful; see the notes after them."], "at_300_k_w_per_m_k": 0.479, "its_standard_error_over_the_cells": 0.004, "by_cell_at_300_k_w_per_m_k": {"1": 0.484, "2": 0.475, "3": 0.488, "4": 0.492, "5": 0.462, "6": 0.475}, "thermal_diffusivity_at_300_k_mm2_per_s": 0.288, "by_temperature_w_per_m_k": {"100 K": 0.254, "150 K": 0.345, "200 K": 0.406, "250 K": 0.449, "300 K": 0.479, "400 K": 0.518, "500 K": 0.541, "600 K": 0.554}, "notes_on_the_results": {"cautions": ["In cell 1, halving or doubling the Gaussian changes the value at 100 K by 12%."]}}, "minimum_thermal_conductivity": {"method": "Cahill and Pohl's formula, for comparison, with the speeds of sound from Voigt's averages of VASP's r²SCAN+rVV10 elastic constants. For those a learned potential proposed how the ions follow a strain.", "known_error": "For 17 films, the value at 300 K was a median 0.75 of the measured one, and 0.55 to 1.5 for eight in ten. It told them apart no better than one constant does.", "longitudinal_and_transverse_speeds_km_per_s": [6.34, 3.78], "at_300_k_w_per_m_k": 1.1, "at_high_temperature_w_per_m_k": 1.4}, "thermodynamics": {"method": "Our harmonic sums over the same r²SCAN+rVV10 modes of our DFT code, at constant volume.", "known_error": "They weren't checked against measurements. They leave out anharmonicity, expansion, the glass transition and the configurational entropy.", "heat_capacity_j_per_g_k": {"100 K": 0.296, "150 K": 0.479, "200 K": 0.641, "250 K": 0.779, "300 K": 0.892, "400 K": 1.06, "500 K": 1.17, "600 K": 1.26}, "vibrational_entropy_at_300_k_j_per_k_and_mole_of_atoms": 12.3, "zero_point_energy_mev_per_atom": 139.0}, "vibrations": {"method": "Our sums over the same harmonic r²SCAN+rVV10 modes and Allen–Feldman diffusivities of our DFT code, with the cells pooled. A participation ratio is 1 where all atoms share a mode's energy equally.", "known_error": "They weren't checked against measurements. In four cells of various glasses, VASP's wavenumbers agreed within about 5 cm⁻¹ (root mean square). So small a cell describes the lowest band poorly, and overstates a localised mode's participation ratio.", "columns": ["per cent of the modes", "their mean diffusivity in mm²/s", "per cent of the conductivity at 300 K", "their mean participation ratio at Γ", "per cent of the infrared intensity at Γ, by the Born charges of cells 2, 5 and 6"], "by_wavenumber_per_cm": {"0 to 200": [15.1, 0.529, 49.3, 0.26, 0.7], "200 to 400": [21.0, 0.304, 34.4, 0.29, 2.1], "400 to 600": [17.6, 0.141, 10.5, 0.21, 5.5], "600 to 800": [16.7, 0.091, 4.0, 0.15, 41.9], "800 to 1000": [12.2, 0.078, 1.7, 0.11, 31.2], "1000 to 1200": [1.8, 0.003, 0.0, 0.04, 1.2], "1200 to 1400": [2.2, 0.009, 0.0, 0.04, 4.2], "1400 to 1600": [1.9, 0.008, 0.0, 0.04, 0.9], "1600 to 1800": [0.2, 0.001, 0.0, 0.01, 0.6], "2000 to 2200": [5.6, 0.006, 0.0, 0.02, 8.7], "2200 to 2400": [2.2, 0.007, 0.0, 0.02, 2.6], "2800 to 3000": [1.2, 0.002, 0.0, 0.02, 0.3], "3000 to 3200": [2.4, 0.002, 0.0, 0.02, 0.0]}}, "dielectric_response": {"method": "Perturbation theory in r²SCAN+rVV10 by our DFT code, on a shifted 2×2×2 mesh, with the ions' part from the harmonic modes at Γ. One soft mode can dominate that part in a cell, so these are medians over cells 2, 5 and 6.", "known_error": "These weren't checked against measurements, and defect levels in a quenched cell's gap can inflate them. In 16 cells the electronic constant was a median 7% above that of a method in VASP, and the static one 11%.", "electronic_dielectric_constant": 6.16, "static_dielectric_constant": 8.43, "mean_born_charges_e": {"C": -2.4, "H": -0.48, "Si": 1.53}}, "notes_on_the_results": {"caution": ["Some or all of this glass's cells have partly unmixed, into domains about as wide as a cell. So the values can depend on the cell's size, and needn't be a uniform glass's."], "remarks": ["The cells together hold free molecules, which a real film might lose: 1 C3H8, 3 CH4, 1 H6Si2."]}, "run_times": ["r²SCAN+rVV10 relaxation, perturbation theory and Allen–Feldman sums in our DFT code, 3 runs (132 atoms): 1,558 to 1,660 s each on 16 vCPUs (AMD EPYC).", "r²SCAN+rVV10 relaxation, perturbation theory with a field and Allen–Feldman sums in our DFT code, 3 runs (130 to 132 atoms): 1,682 to 1,991 s each on 16 vCPUs (AMD EPYC)."]}